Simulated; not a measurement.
{"step": "CH2NH2* → CH2* + NH2*", "face": "NbSi₂(10-12)", "about": "Part of a network of reactions for the thermal atomic layer deposition of NbSi2 on itself. The slab was cut from the crystal at rev-vdW-DF2's lattice (a = 4.810, c = 6.607 Å), and is 7.6 Å thick, with its lowest 52% of atoms held and Si outermost. In rev-vdW-DF2 it had the lowest surface energy, by only 1 to 3%, of 24 endings of 6 low-index faces that aren't polar, each in its smallest cell, at chemical potentials midway between those of the film's equilibria with its two neighbouring solids. In rev-vdW-DF2's tests of this slab with Cl, CO and an adatom, a finer k-mesh than the energies' moved an energy of adsorption by up to 0.006 eV (0.5%), a wider cell (where the site was the same) by 0.01 eV (1.0%), and more held layers by 0.03 eV (2.5%), where the percentages are of those energies' mean size.", "method": "Plane-wave PAW DFT in our DFT code. rev-vdW-DF2 made the structures and vibrations, from starts that learned potentials proposed, and r²SCAN+rVV10, optB88-vdW and RPBE are single points on those structures. optB88-vdW is close kin to rev-vdW-DF2, so their agreement shows little, and RPBE has no dispersion, so it binds large fragments too weakly. A star marks what is adsorbed. Each fragment is alone in its cell on a clean face, where a film that grows is crowded and rough. Energies are electronic, with no zero-point energy unless they say so. The slab is Nb27Si60, with its lowest 45 atoms held, in a cell of 1.53 nm² by 22.5 Å, with a dipole correction. Its k-mesh is 2×2 shifted for structures and 3×3 shifted for energies, which are extrapolated from a Gaussian smearing of 0.2 eV. Each energy had a search for lower electronic states. rev-vdW-DF2's also tested for a magnet, and the other methods have spin only where it found one. Wavenumbers are with the slab held still, so by the reduced mass the stretch of a bond to one of its atoms is too low, by up to about half where that atom is much the lighter. Reactants and products are each at their lowest found, and apart, from runs that aren't among those timed here. Atoms count as bonded within 1.22 times the sum of their covalent radii plus 0.1 Å, and hollows of different stacking aren't told apart.", "search": "The learned potential PET-MAD began 18 scans and 40 guesses with the bonds half made, and refined the lowest, which it also tried at 24 other places. Another learned potential climbed from 32 copies of the lowest tops. DFT tried 4 of the lowest paths, and a lower one may exist. Moves between sites and conformers are taken to be faster than the step. One calculator jumped between all these structures, which is the likely cause of any warning on its trajectory's energy.", "known_errors": ["Against 15 barriers of small molecules on Ru, Rh, Ir and NiAl, derived from measurements (three are those of functionals that match molecular beams, one of them RPBE), the mean absolute error was 0.41 eV (46% of the mean size) in rev-vdW-DF2, 0.50 (55%) in r²SCAN+rVV10, 0.35 (39%) in optB88-vdW and 0.16 (18%) in RPBE. On average rev-vdW-DF2 put the 7 from the gas 0.56 eV (77%) too low, the 5 splittings on the surface 0.29 eV (31%) too low and the 3 recombinations 0.28 eV (22%) too high. In rev-vdW-DF2, 29 differences between them of over 0.2 eV (0.87 on average) were 58% off, and 86% had the right sign. So rev-vdW-DF2 missed our pass mark (0.2 eV and 25%, with differences under 50% off and 85% right in sign). RPBE met it. Trends between faces are barely tested. No measured case had a halogen, a precursor or a large ligand, or was on Mo or a silicide.", "A random 162 steps were searched again on PET-MAD alone, about three times as hard and from another seed. In rev-vdW-DF2 its top was over 0.1 eV lower (about 14% of a typical barrier) in 24, and that much higher in 11. Only 10 of the lower ones were converged saddles that lead to the products, and those were at most 0.5 eV lower.", "As a test of the program alone, VASP made r²SCAN+rVV10 single points on the same structures for 1099 steps of smaller fragments without spin. Its barriers differed from our DFT code's by a mean 0.004 eV (0.6% of their mean size), and by at most 0.03."], "outcome": "The top is a saddle that was converged on DFT's forces, with a negative curvature along its mode. DFT relaxations from its two sides gave the structures before and after it. Those could stop at 0.05 eV/Å, so either may be a shelf and no true minimum.", "top_above_the_reactants_eV": {"rev-vdW-DF2": 1.29, "r²SCAN+rVV10": 1.32, "optB88-vdW": 1.3, "RPBE": 1.19, "range": "0.13 eV, 10% of their mean size (0.03 eV without RPBE)"}, "reaction_energy_eV": {"rev-vdW-DF2": -0.95, "r²SCAN+rVV10": -1.1, "optB88-vdW": -0.93, "RPBE": -0.88, "range": "0.22 eV, 23% of their mean size (0.17 eV without RPBE)", "signs": "agree"}, "rates": {"about": "By transition-state theory, at kT/h over the highest in free energy of the top and the two sides, with no tunnelling, diffusion or count of equivalent paths. Where two fragments meet, a constant is per site, and is to be multiplied by both coverages. The adsorbate's atoms vibrate harmonically on a rigid slab, with imaginary modes and those under 50 cm⁻¹ raised to that, which understates the entropy of what is loosely bound.", "°C": [200, 300, 400], "forward": {"rev-vdW-DF2_zero_point_change_to_the_top_eV": -0.14, "rev-vdW-DF2_prefactor_over_the_top_at_300_°C_per_s": "2.2e+13", "log10_rate_constant_per_s": {"rev-vdW-DF2": [0.9, 3.2, 4.8], "r²SCAN+rVV10": [0.6, 2.9, 4.6], "optB88-vdW": [0.8, 3.1, 4.7], "RPBE": [2.0, 4.1, 5.6], "range": [1.4, 1.2, 1.0], "range_without_RPBE": [0.3, 0.3, 0.2]}}, "backward": {"rev-vdW-DF2_zero_point_change_to_the_top_eV": -0.02, "rev-vdW-DF2_prefactor_over_the_top_at_300_°C_per_s": "2.9e+13", "log10_rate_constant_per_s": {"rev-vdW-DF2": [-10.3, -6.1, -3.1], "r²SCAN+rVV10": [-12.2, -7.7, -4.5], "optB88-vdW": [-10.2, -6.0, -3.0], "RPBE": [-8.4, -4.5, -1.8], "range": [3.8, 3.2, 2.7], "range_without_RPBE": [2.0, 1.7, 1.5]}}}, "in_rev-vdW-DF2": {"apart": {"CH2NH2*": "C to 1 Si; N to 1 Nb", "CH2*": "C to 1 Nb and 2 Si; H to 1 Nb", "NH2*": "N to 1 Nb and 1 Si"}, "along_the_path": {"before": {"eV_against_the_top_on_the_structures_mesh": -0.61, "parting_C1–N4_Å": 1.53, "bonded": "C to 1 Nb; N to 1 Si"}, "top": {"eV_against_the_top_on_the_structures_mesh": 0.0, "parting_C1–N4_Å": 2.1, "bonded": "C to 1 Nb; N to 1 Si"}, "after": {"eV_against_the_top_on_the_structures_mesh": -0.72, "parting_C1–N4_Å": 3.19, "bonded": "C to 1 Nb and 1 Si; N to 1 Si"}}, "at_the_top": {"bonds_to_the_slab_Å": {"C1–Nb(s)": [2.21], "N4–Si(s)": [1.79]}, "own_bonds_Å": {"C1–H2": 1.1, "C1–H3": 1.1, "N4–H5": 1.02, "N4–H6": 1.02}, "bader_charge_e": -0.86, "bader_charges_e": {"C1": -0.4, "H2": 0.05, "H3": 0.05, "N4": -1.33, "H5": 0.39, "H6": 0.39}, "work_function_eV": {"clean": 4.98, "with_it": 4.39}, "d_band_centre_of_the_bonded_atoms_when_clean_eV": 0.64, "largest_move_of_a_slab_atom_Å": 0.26, "wavenumbers_cm-1": "380i 110 147 200 417 489 553 580 647 755 863 1010 1303 1491 2964 3046 3370 3478", "structure_Å": "C1 0.00 0.00 1.21; H2 1.03 0.33 1.42; H3 -0.63 0.12 2.10; N4 0.49 -1.96 1.78; H5 -0.32 -2.26 2.34; H6 1.37 -2.17 2.25; Nb(s) -1.11 -0.02 -0.70; Si(s) 0.36 -2.11 -0.01"}}, "run_times": ["a search for a fragment's poses with the learned potential PET-MAD (93 atoms): 270 s on 16 vCPUs (AMD EPYC).", "a search for a step's saddles with the learned potential PET-MAD (93 atoms): 1,245 s on 16 vCPUs (Intel Xeon).", "rev-vdW-DF2 search for a saddle and its ends in our DFT code, with the learned potential PET-MAD choosing the steps, 2 runs (93 atoms): 359 to 1,634 s each on 16 vCPUs (AMD EPYC, Intel Xeon).", "rev-vdW-DF2 relaxation of a slab in our DFT code (87 atoms): 33 s on 16 vCPUs (AMD EPYC).", "rev-vdW-DF2 single point on a slab in our DFT code, with a search for lower electronic states, 3 runs (87 to 93 atoms): 16 to 299 s each on 16 vCPUs (AMD EPYC, Intel Xeon).", "r²SCAN+rVV10 single point on a slab in our DFT code, with a search for lower electronic states, 2 runs (87 to 93 atoms): 114 to 126 s each on 16 vCPUs (AMD EPYC).", "optB88-vdW single point on a slab in our DFT code, with a search for lower electronic states, 2 runs (87 to 93 atoms): 36 to 62 s each on 16 vCPUs (AMD EPYC, Intel Xeon).", "RPBE single point on a slab in our DFT code, with a search for lower electronic states, 2 runs (87 to 93 atoms): 31 to 44 s each on 16 vCPUs (AMD EPYC).", "searches for saddles and their ends with a learned potential, and not DFT (93 atoms): 12 s on one shared H100.", "rev-vdW-DF2 force constants of an adsorbate by finite differences in our DFT code (93 atoms): 1,590 s on 16 vCPUs (Intel Xeon)."]}